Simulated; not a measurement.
{"formula": "CePO4", "space_group": "P2_1/c", "property": "surface energy and band edges", "of": {"face": "(0 1 0)", "termination": "O, with O at 0.70 Å and CePO at 1.11 Å beneath it as cut"}, "method": {"name": "r²SCAN+U (U = 1 eV on Ce) on a slab", "program": "dft"}, "notes": ["The cut parts a slightly buckled plane of atoms, and a face that ends in the whole plane can have very different values.", "The cut breaks 14.0 Ce–O (2.47 to 2.59 Å) bonds per nm², for the two new faces together.", "In the slab, the orbitals that have a U started from the crystal's own filling. The free atoms were slightly shaken. The outer ions' other fillings weren't searched, and one may lie lower.", "The slab is bare and stoichiometric. A learned potential (PET-OMat) chose its cut and starting positions, from which r²SCAN+U relaxed it.", "The remaining notes are on the crystal's structure and ground state.", "In our tests on UO₂, CeO₂ and CeF₃, the gap in r²SCAN+U was about 1 to 3 eV too narrow (against the measured gaps in Chen and Kaltsoyannis, J. Phys. Chem. C 126, 11426, 2022; Lukens et al., Chemical Science, 2023; and Itoh et al., Journal of Luminescence, 2009).", "r²SCAN+U can choose the wrong magnetic order, or give one to a crystal that really has none."], "caution": "Some of these results are doubtful; see the notes after them.", "values": {"surface_energy_J_per_m2": null, "ionisation_energy_eV": null, "electron_affinity_eV": null}, "structure": {"cell": {"a": 6.478, "b": 7.049, "c": 8.223, "beta": 126.26}, "sites": [["Ce", "4e", 0.1841, 0.1594, 0.2846], ["P", "4e", 0.3069, 0.6632, 0.1946], ["O", "4e", 0.1158, 0.6691, 0.6174], ["O", "4e", 0.1926, 0.5065, 0.2495], ["O", "4e", 0.3318, 0.6058, 0.0261], ["O", "4e", 0.4186, 0.2141, 0.1284]], "relaxed_in": "r²SCAN+U (U = 1 eV on Ce)", "starting_structure": "a measured one from the Crystallography Open Database", "slab": {"atoms": 48, "thickness_A": 14.1, "surface_cell": {"a": 6.48, "b": 6.82, "gamma": 76.3}}}, "ground_state": {"method": "r²SCAN+U", "program": "dft", "energy_above_hull_meV_per_atom": 0, "magnetic_order": "ferromagnetic", "kind_of_order_is_decided_in_this_method": false}, "notes_on_the_results": {"notes": ["The slab, or the cell that it's set against, may not have kept the crystal's state of spins and orbitals. So its figures are unreliable, and none is given as a value.", "The remaining notes are on the crystal's structure and ground state.", "One compound that might be among its lowest competing phases, Ce₁₆O₂₇ (from the Materials Project, space group P1, with 86 atoms in its primitive cell), went uncalculated, so the energy above the hull may be too low.", "The magnetic order is undecided, since the lowest states are too close to rank with confidence.", "The gap depends on the order: in r²SCAN+U and on the same k-points, another state, with opposed spins and no net moment, has a gap that is 0.07 eV wider."], "on_the_method": {"known_error": "None applies, since it gives no value."}}, "run_times": {"this_property": ["The learned potential PET-OMat, first guess at the structure, which DFT may not use (24 atoms): 11 s on 4 vCPUs (AMD EPYC).", "The learned potential PET-OMat, screening and relaxations of candidate slabs, 4 runs: from 2.3 min (at most 96 atoms, 1 face) to 12 min (at most 96 atoms, 13 faces) on 16 vCPUs, summing to 22 min.", "r²SCAN+U relaxation in a fixed cell, with its SCF unconverged, 2 runs (spin-polarised, cell with vacuum): 5.0 min (48 atoms, 9 k-points) and 35 min (72 atoms, 6 k-points) on 16 vCPUs.", "r²SCAN+U relaxation in a fixed cell, 2 runs (spin-polarised, cell with vacuum): 60 min (48 atoms, 9 k-points, 9 steps) and 64 min (72 atoms, 6 k-points, 5 steps) on 32 vCPUs (Intel Xeon).", "r²SCAN+U relaxation in a fixed cell, 5 runs (spin-polarised): from 2.6 min (24 atoms, 48 k-points, 5 steps) to 21 min (72 atoms, 9 k-points, cell with vacuum, 7 steps) on 16 vCPUs, summing to 53 min.", "r²SCAN+U single point, 8 runs (spin-polarised): from 41 s (24 atoms, 48 k-points) to 15 min (72 atoms, 12 k-points, cell with vacuum) on 16 vCPUs, summing to 30 min.", "r²SCAN+U single point with band energies (72 atoms, 12 k-points, bands at 20 k-points, spin-polarised, cell with vacuum): 13 min on 32 vCPUs (Intel Xeon).", "r²SCAN+U single point with band energies (24 atoms, 24 k-points, bands at 1 k-point, spin-polarised): 95 s on 4 vCPUs (Intel Xeon).", "HSE06 single point with band energies (24 atoms, 24 k-points, bands at 2 k-points, spin-polarised): 13 min on 16 vCPUs (Intel Xeon).", "HSE06 single point, with its SCF unconverged (48 atoms, 4 k-points, spin-polarised, cell with vacuum): 14 min on 16 vCPUs (Intel Xeon).", "HSE06 single point (48 atoms, 4 k-points, spin-polarised, cell with vacuum): 56 min on 16 vCPUs (AMD EPYC).", "Together these used 134 vCPU-hours.", "These runs were for 3 cuts of its faces together."]}}